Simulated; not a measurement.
{"material": "Pt(001) on PbO(001) (litharge structure)", "family": "metal films on oxides and halides", "design": {"metal": "Pt(001)", "substrate": "PbO(001)"}, "interface": "Pt(001) on PbO(001) (litharge structure)", "metal_structure": "fcc", "model": "A clean film on a clean face, at 0 K. It is strained to a common cell with at least six of its atoms to a layer, and never to a smaller one or a multiple of that, even where the two lattices match, so it usually meets the face at many different sites. The work of adhesion is the work to part them, or twice the metal's surface energy if that is less. The contact angle follows from it by the Young–Dupré equation.", "method": "r²SCAN+rVV10 with PAW at 450 eV, in the DFT code. The learned potential PET-MAD searched for the face's reconstruction and the film's placing, and DFT relaxed the lowest that it found, with the ceramic's lower half held and the film's outer layers rigid. There is no dipole correction. Each material's crystal and surface energy, and an insulator's band edges, were calculated once beforehand, and aren't among this design's timed runs.", "check_against_measurements": {"summary": "The work of adhesion was compared with published wetting, mostly read at second hand (Harding 1970, Ogino 1973, Li 1992, Gladkikh 2015, and others). Nearly all is of liquid drops, whose works were divided by 0.78, the median ratio of the liquids' measured tensions to the calculated surface energies. On 46 pairs, changes were 0.73 J/m² off, against 0.84 for predicting none, but changes of substrate alone were no better than predicting none, and Fe, Co and Ni on silica came out about 1 J/m² too low. So the least change is supported only for a change of metal. A single contact angle, fitted to all pairs, does better, at 0.60. Pairs that reacted in the laboratory were left out, though some are allowed here, such as Ti on MgO. The angle was not scored, and the height and the barrier are unchecked. Three pairs that were found later, on Y₂O₃ and BaTiO₃, were missed by 0.4 to 0.6 J/m², and leave those figures nearly as they are. Only 16 of the listed crystals were compared, so the rest are unchecked, as are films of Sb, Bi and compounds.", "properties": {"work of adhesion": {"bar": "missed, with an error in a change of 0.73 J/m² where at most 0.45 was allowed, and 73% of signs right where 80% were needed", "least_change_taken_as_resolved": "0.8 J/m²"}}, "failed": {"a work of adhesion's change between two substrates": "an error in a change of 0.68 J/m², against a bar of 0.45 and 0.60 for predicting no change"}}, "warnings": ["A barrier below about 1 eV may be no barrier at all, since r²SCAN's Fermi level stops near its own conduction edge, which lies up to 0.8 eV below HSE06's.", "There is no spin–orbit coupling, which weakens the bonds of metallic bismuth, and lowers the conduction edge of a compound of lead or bismuth."], "work_of_adhesion_J_per_m2": 1.43, "work_to_part_J_per_m2": 1.43, "work_to_part_before_sides_relax_J_per_m2": 1.54, "work_to_part_by_PET_MAD_J_per_m2": 0.89, "given_back_as_sides_relax_J_per_m2": {"film": 0.05, "ceramic": 0.05}, "contact_angle_degrees": 115, "metal_surface_energy_J_per_m2": 2.5, "ceramic_surface_energy_mean_of_both_faces_J_per_m2": 0.19, "first_layer_above_highest_ceramic_atom_angstrom": 2.15, "first_layer_to_nearest_ceramic_atom": {"Pt–Pb": {"least_angstrom": 2.63, "mean_angstrom": 2.82, "film_atoms": 10, "film_atoms_near_the_least": 10, "near_means_within_angstrom": 0.35}, "Pt–O": {"least_angstrom": 3.58, "mean_angstrom": 3.71, "film_atoms": 10, "film_atoms_near_the_least": 10, "near_means_within_angstrom": 0.35}}, "in_the_top_angstrom_of_a_cell_of_the_bare_face": "1 Pb", "area_angstrom2": 79.2, "film_principal_strains": [0.0135, 0.0135], "angle_as_laid_between_film_shortest_in_plane_bond_and_face_shortest_repeat_degrees": 8.1, "k_mesh": [3, 3, 1], "electron_barrier_with_HSE06_edges_eV": 0.92, "ceramic_HSE06_gap_on_its_mesh_eV": 1.89, "barrier_range_over_the_middle_atoms_eV": 0.21, "barrier_definition": "The bulk's HSE06 conduction edge, lined up on the electrostatic potential at the slab's middle atoms, less the slab's r²SCAN+rVV10 Fermi level. The range is the span of those atoms' line-ups. That span is between single sites of a thin, relaxed slab, and isn't the mean's error. In 173 test designs the innermost atoms alone moved the mean by at most about 0.25 eV.", "bulk_HSE06_and_r2SCAN_edges_seconds_on_16_CPUs": 52, "crystals": ["PbO is indexed in P4/nmm, with a = 3.979 Å, c = 5.008 Å, as DFT relaxed it. It started from the Crystallography Open Database's entry 9012701, which PET-MAD relaxed first."], "structure_relaxed_by_PET_MAD": {"cell_angstrom": [[3.979, 7.958, 0.0], [-7.958, 3.979, 0.0], [0.0, 0.0, 26.981]], "elements": ["Pb", "Pb", "Pb", "Pb", "Pb", "O", "O", "O", "O", "O", "O", "O", "O", "O", "O", "Pb", "Pb", "Pb", "Pb", "Pb", "Pb", "Pb", "Pb", "Pb", "Pb", "O", "O", "O", "O", "O", "O", "O", "O", "O", "O", "Pb", "Pb", "Pb", "Pb", "Pb", "Pt", "Pt", "Pt", "Pt", "Pt", "Pt", "Pt", "Pt", "Pt", "Pt", "Pt", "Pt", "Pt", "Pt", "Pt", "Pt", "Pt", "Pt", "Pt", "Pt", "Pt", "Pt", "Pt", "Pt", "Pt", "Pt", "Pt", "Pt", "Pt", "Pt", "Pt", "Pt", "Pt", "Pt", "Pt", "Pt", "Pt", "Pt", "Pt", "Pt"], "positions_angstrom": [[-3.98, 5.969, 5.5], [-3.98, 9.948, 5.5], [-0.001, 1.99, 5.5], [-0.001, 5.969, 5.5], [-3.98, 1.99, 5.5], [-3.981, 3.981, 6.695], [-3.981, 7.96, 6.695], [-0.002, 0.002, 6.695], [-0.002, 3.981, 6.695], [-0.002, 7.96, 6.695], [-1.992, 5.97, 6.697], [-1.992, 9.948, 6.697], [-5.97, 5.97, 6.697], [1.987, 5.97, 6.697], [-1.992, 1.991, 6.697], [-1.99, 3.979, 7.889], [-1.99, 7.958, 7.889], [-5.968, 3.979, 7.889], [1.989, 3.979, 7.889], [1.989, 7.958, 7.889], [-4.05, 5.94, 10.899], [-3.967, 9.849, 10.887], [0.014, 2.051, 10.904], [0.089, 5.942, 10.894], [-3.967, 1.97, 10.914], [-4.005, 3.977, 12.094], [-3.979, 7.882, 12.139], [0.013, -0.02, 11.967], [0.02, 4.012, 12.158], [0.047, 7.913, 12.069], [-1.984, 5.944, 11.968], [-2.003, 9.89, 12.075], [-6.011, 5.954, 12.166], [2.055, 5.937, 12.136], [-1.957, 2.005, 12.086], [-1.985, 4.041, 13.241], [-1.978, 7.846, 13.217], [-6.045, 3.943, 13.241], [-5.954, 7.936, 13.406], [2.088, 7.935, 13.219], [-0.757, 14.23, 15.654], [-1.104, 11.448, 15.67], [-1.563, 8.719, 15.667], [2.019, 13.84, 15.546], [-3.548, 14.62, 15.659], [-3.951, 11.847, 15.544], [-4.343, 9.067, 15.647], [1.628, 10.988, 15.669], [-6.794, 12.236, 15.666], [-3.164, 17.414, 15.652], [0.84, 15.409, 17.571], [0.434, 12.65, 17.573], [0.027, 9.849, 17.575], [-0.371, 7.047, 17.571], [-1.957, 15.818, 17.587], [-2.367, 13.019, 17.574], [-2.773, 10.252, 17.57], [-4.757, 16.226, 17.573], [-5.128, 13.425, 17.572], [-5.528, 10.658, 17.569], [-0.763, 14.223, 19.518], [-1.161, 11.438, 19.518], [-1.559, 8.652, 19.518], [2.022, 13.825, 19.518], [-3.548, 14.621, 19.518], [-3.946, 11.836, 19.518], [-4.344, 9.05, 19.518], [1.624, 11.04, 19.518], [-6.732, 12.234, 19.518], [-3.15, 17.406, 19.518], [0.828, 15.417, 21.481], [0.43, 12.631, 21.481], [0.033, 9.846, 21.481], [-0.365, 7.061, 21.481], [-1.957, 15.815, 21.481], [-2.355, 13.029, 21.481], [-2.753, 10.244, 21.481], [-4.742, 16.212, 21.481], [-5.14, 13.427, 21.481], [-5.538, 10.642, 21.481]]}, "structure_relaxed_by_DFT": {"cell_angstrom": [[3.979, 7.958, 0.0], [-7.958, 3.979, 0.0], [0.0, 0.0, 26.981]], "elements": ["Pb", "Pb", "Pb", "Pb", "Pb", "O", "O", "O", "O", "O", "O", "O", "O", "O", "O", "Pb", "Pb", "Pb", "Pb", "Pb", "Pb", "Pb", "Pb", "Pb", "Pb", "O", "O", "O", "O", "O", "O", "O", "O", "O", "O", "Pb", "Pb", "Pb", "Pb", "Pb", "Pt", "Pt", "Pt", "Pt", "Pt", "Pt", "Pt", "Pt", "Pt", "Pt", "Pt", "Pt", "Pt", "Pt", "Pt", "Pt", "Pt", "Pt", "Pt", "Pt", "Pt", "Pt", "Pt", "Pt", "Pt", "Pt", "Pt", "Pt", "Pt", "Pt", "Pt", "Pt", "Pt", "Pt", "Pt", "Pt", "Pt", "Pt", "Pt", "Pt"], "positions_angstrom": [[-3.98, 5.969, 5.5], [-3.98, 9.948, 5.5], [-0.001, 1.99, 5.5], [-0.001, 5.969, 5.5], [-3.98, 1.99, 5.5], [-3.981, 3.981, 6.695], [-3.981, 7.96, 6.695], [-0.002, 0.002, 6.695], [-0.002, 3.981, 6.695], [-0.002, 7.96, 6.695], [-1.992, 5.97, 6.697], [-1.992, 9.948, 6.697], [-5.97, 5.97, 6.697], [1.987, 5.97, 6.697], [-1.992, 1.991, 6.697], [-1.99, 3.979, 7.889], [-1.99, 7.958, 7.889], [-5.968, 3.979, 7.889], [1.989, 3.979, 7.889], [1.989, 7.958, 7.889], [-4.062, 5.947, 10.886], [-3.976, 9.834, 10.878], [0.02, 2.067, 10.889], [0.108, 5.932, 10.882], [-3.968, 1.975, 10.892], [-4.008, 3.98, 12.077], [-3.976, 7.873, 12.144], [0.011, -0.018, 11.942], [0.021, 4.017, 12.164], [0.054, 7.914, 12.048], [-1.978, 5.943, 11.942], [-2.002, 9.886, 12.058], [-6.017, 5.953, 12.164], [2.064, 5.936, 12.147], [-1.956, 2.012, 12.066], [-1.991, 4.051, 13.228], [-1.966, 7.841, 13.202], [-6.053, 3.942, 13.226], [-5.951, 7.928, 13.46], [2.096, 7.947, 13.206], [-0.755, 14.236, 15.61], [-1.11, 11.441, 15.645], [-1.566, 8.708, 15.649], [2.012, 13.832, 15.525], [-3.545, 14.606, 15.612], [-3.951, 11.84, 15.522], [-4.356, 9.072, 15.611], [1.624, 10.986, 15.644], [-6.791, 12.23, 15.649], [-3.181, 17.404, 15.616], [0.83, 15.414, 17.532], [0.435, 12.652, 17.534], [0.026, 9.849, 17.553], [-0.381, 7.045, 17.535], [-1.963, 15.817, 17.54], [-2.363, 13.024, 17.532], [-2.778, 10.256, 17.533], [-4.756, 16.217, 17.533], [-5.127, 13.419, 17.534], [-5.538, 10.653, 17.532], [-0.769, 14.226, 19.43], [-1.166, 11.44, 19.43], [-1.564, 8.655, 19.43], [2.017, 13.828, 19.43], [-3.554, 14.624, 19.43], [-3.952, 11.838, 19.43], [-4.35, 9.053, 19.43], [1.619, 11.043, 19.43], [-6.737, 12.236, 19.43], [-3.156, 17.409, 19.43], [0.823, 15.42, 21.393], [0.425, 12.634, 21.393], [0.027, 9.849, 21.393], [-0.371, 7.064, 21.393], [-1.962, 15.817, 21.393], [-2.36, 13.032, 21.393], [-2.758, 10.247, 21.393], [-4.747, 16.215, 21.393], [-5.145, 13.43, 21.393], [-5.543, 10.645, 21.393]]}, "notes_on_the_results": {"warnings": ["The ceramic's top, from which the height is taken, is at its highest Pb, and 0.53 Å above the bare face's. Of the atoms in its outer 1 Å, 5 of 5 Pb have risen by 0.28 to 0.53 Å and 10 of 10 O have risen by 0.21 to 0.43 Å.", "The ceramic itself would cleave for less than the work of adhesion, at 0.38 J/m²."]}, "run_times": ["search of a film's placings with PET-MAD (80 atoms): 66 s on 16 vCPUs (AMD EPYC).", "r²SCAN+rVV10 relaxation of a slab, 5 runs (40 to 80 atoms): 35 to 123 s each on 16 vCPUs (AMD EPYC, Intel Xeon).", "r²SCAN+rVV10 levels of a slab (80 atoms): 77 s on 16 vCPUs (AMD EPYC)."]}